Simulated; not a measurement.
{"formula": "SrNi4C", "space_group": "P6/mmm", "property": "plasma frequency and Fermi velocity", "method": {"name": "r²SCAN", "program": "The DFT code and BoltzTraP2 26.3.1", "known_error": "In our tests on 28 metals, its plasma frequencies missed the measured ones by 13% in the median and were mostly too high, most of all in the magnets Fe and FeSn, at 1.7 and 2.6 times the measured."}, "notes": ["BoltzTraP2 interpolated the bands from 960 irreducible k-points. The sums over the Fermi surface are at 300 K, without spin–orbit coupling. The plasma frequency is Drude's, unscreened. All electrons are taken to have one mean free path λ, which isn't calculated. Correlations that make electrons heavier are left out.", "These are the figures of the magnetic order that is given, and can change much with that order."], "caution": "The crystal's structure or ground state is in some doubt; see the notes after the results.", "values": {"plasma_frequency_eV": 1.93, "rms_fermi_velocity_1e5_m_per_s": 1.82, "resistivity_times_mean_free_path_1e-16_ohm_m2": 28.4, "lowest_plasma_frequency_eV": 1.82, "highest_plasma_frequency_eV": 2.12, "resistivity_times_mean_free_path_along_best_axis_1e-16_ohm_m2": 22.6, "resistivity_times_mean_free_path_along_worst_axis_1e-16_ohm_m2": 32.6}, "structure": {"cell": {"a": 5.143, "c": 6.643}, "sites": [["Sr", "1a", 0, 0, 0], ["Sr", "1b", 0, 0, 0.5], ["Ni", "2c", "1/3", "2/3", 0], ["Ni", "6i", 0.5, 0, 0.3075], ["C", "2d", "1/3", "2/3", 0.5]], "relaxed_in": "r²SCAN", "starting_structure": "a calculated one, made by putting other elements into a structure from the Materials Project or the Crystallography Open Database and relaxing it with the learned potential PET-OMat"}, "ground_state": {"method": "r²SCAN", "program": "dft", "energy_above_hull_meV_per_atom": 75, "magnetic_order": "antiferromagnetic"}, "notes_on_the_results": {"notes": ["The plasma frequency is 1.82 eV in the ab plane and 2.12 along c, with a root mean square of 1.93. On their own k-mesh, these sums have 0.55 states per eV and atom at the Fermi level.", "The resistivity times λ is 32.6 × 10⁻¹⁶ Ω m² in the ab plane and 22.6 along c, with a harmonic mean of 28.4.", "The remaining notes are on the crystal's structure and ground state.", "DFT often gives a metal weak moments that the real one lacks, so this one's may not be real."]}, "run_times": {"this_property": ["r²SCAN single point with band energies, 17 runs (24 atoms, 400 k-points, spin-polarised): from 37 s (bands at 36 k-points) to 2.0 min (bands at 195 k-points) on 16 vCPUs (AMD EPYC), summing to 24 min.", "BoltzTraP2, band interpolation and Boltzmann transport, 5 runs (24 atoms, 24 bands): from 4 s (36 irreducible k-points) to 22 s (960 irreducible k-points) on 4 vCPUs (AMD EPYC), summing to 43 s.", "Together these used 6.5 vCPU-hours."]}}